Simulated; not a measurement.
{"series": "A molecule breaks one of a surface atom's bonds (the etchant: HCl; the proton's relay: none; the surface: Si₀.₅Ge₀.₅(100)-(2×1), with one H on each dimer atom; the site: 2; the atom's end groups: H; the atom's bonds to the solid: 3; the kind of bond: one to the solid)", "what_changes": "the bond", "about": "These values are gathered from the members' own records, and the series may have further members that aren't given here. A pair of members is compared in the methods that have both. The methods disagree on it if two put it in opposite orders, each by more than any stated margin, and it's otherwise too close to tell if one is within that margin. Signs are counted likewise. A percentage is null where the mean size is within the margin. Agreement between methods doesn't show that they're right.", "quantities": [{"quantity": "the adsorption energy, in eV", "methods_and_checks": [{"for": ["to *Ge (a back bond)"], "about": "Plane-wave PAW DFT on slabs in VASP 6.6.1, with no zero-point terms. A learned potential proposed the structures, r²SCAN+rVV10 converged them, and any other method is a single point on those. Where 17 saddles from the same search were set against experiments, mostly for small molecules on silicon and metals, r²SCAN+rVV10's energy from the gas was off by 0.38 eV on average (70% of their mean size), and too low in 16. Against seven measured activation energies of eliminations from silanes, halodisilanes and germanes in the gas, r²SCAN+rVV10 with zero-point terms was off by 0.18 eV on average (8%), and missed our mark on the changes between like reactions (0.28 eV off, or about 100% of their mean size). On those molecules ωB97M-V (7%) and CCSD(T) (5%) met our marks. The highest step of one atom's removal didn't predict the measured activation energies of eight whole etches of Si and SiO₂, and missed our mark. Three of those, all by halogens or their atoms, had a stage for which no path to a stable product was found, and the other five were off by 0.8 eV on average (about 80%). These checks, and any counts of repeated searches, are from calculations in our DFT code, another code. The quickest 26 of 28 steps that were searched afresh in both codes had the same sort of outcome, though in one a search found only a part of the path. Their r²SCAN+rVV10 barriers and other energies differed by a mean 0.018 eV (under 2%), and by at most 0.05 eV but for two reaction energies (0.13 and 0.28 eV), whose searches probably found different products. The other 2 weren't compared. RPBE has no dispersion term, so can put a state that dispersion binds, as it does a large adsorbed molecule, far too high. The methods' agreement is therefore also counted without it. A value “on a cluster” is a hybrid's on the slab, corrected to the named method on a cluster that is cut from it, and so isn't independent of that hybrid's."}, {"for": ["to *Si (a back bond)"], "about": "Plane-wave PAW DFT on slabs in VASP 6.6.1, with no zero-point terms. A learned potential proposed the structures, r²SCAN+rVV10 converged them, and any other method is a single point on those. Where 17 saddles from the same search were set against experiments, mostly for small molecules on silicon and metals, r²SCAN+rVV10's energy from the gas was off by 0.38 eV on average (70% of their mean size), and too low in 16. Against seven measured activation energies of eliminations from silanes, halodisilanes and germanes in the gas, r²SCAN+rVV10 with zero-point terms was off by 0.18 eV on average (8%), and missed our mark on the changes between like reactions (0.28 eV off, or about 100% of their mean size). On those molecules ωB97M-V (7%) and CCSD(T) (5%) met our marks. The highest step of one atom's removal didn't predict the measured activation energies of eight whole etches of Si and SiO₂, and missed our mark. Three of those, all by halogens or their atoms, had a stage for which no path to a stable product was found, and the other five were off by 0.8 eV on average (about 80%). These checks, and any counts of repeated searches, are from calculations in our DFT code, another code. The quickest 26 of 28 steps that were searched afresh in both codes had the same sort of outcome, though in one a search found only a part of the path. Their r²SCAN+rVV10 barriers and other energies differed by a mean 0.018 eV (under 2%), and by at most 0.05 eV but for two reaction energies (0.13 and 0.28 eV), whose searches probably found different products. The other 2 weren't compared. RPBE has no dispersion term, so can put a state that dispersion binds, as it does a large adsorbed molecule, far too high. The methods' agreement is therefore also counted without it."}], "members": [{"member": "to *Ge (a back bond)", "note": "Its own record lists a doubt.", "r²SCAN+rVV10": -0.2, "HSE06-D3(BJ)": -0.25, "rev-vdW-DF2": -0.2, "RPBE": 0.15, "ωB97M-V on a cluster": -0.21}, {"member": "to *Si (a back bond)", "note": "Its own record lists a doubt.", "r²SCAN+rVV10": -0.18, "HSE06-D3(BJ)": -0.23, "rev-vdW-DF2": -0.18, "RPBE": 0.12}], "agreement": {"margin": 0.03, "all methods but RPBE and ωB97M-V on a cluster": {"on_each_member's_sign": {"agree": 2, "disagree": 0}, "on_each_pair's_order": {"agree": 0, "disagree": 0, "too_close_to_tell": 1}}, "all methods": {"on_each_member's_sign": {"agree": 0, "disagree": 2}, "on_each_pair's_order": {"agree": 0, "disagree": 0, "too_close_to_tell": 1}}, "HSE06-D3(BJ) against r²SCAN+rVV10": {"on_each_member's_sign": {"agree": 2, "disagree": 0}, "on_each_pair's_order": {"agree": 0, "disagree": 0, "too_close_to_tell": 1}, "mean_difference": -0.05, "mean_absolute_difference_as_percent_of_the_mean_size": 26.3, "mean_absolute_difference_in_changes_between_members_as_percent_of_their_mean_size": null}, "rev-vdW-DF2 against r²SCAN+rVV10": {"on_each_member's_sign": {"agree": 2, "disagree": 0}, "on_each_pair's_order": {"agree": 0, "disagree": 0, "too_close_to_tell": 1}, "mean_difference": 0.0, "mean_absolute_difference_as_percent_of_the_mean_size": 0.0, "mean_absolute_difference_in_changes_between_members_as_percent_of_their_mean_size": null}, "RPBE against r²SCAN+rVV10": {"on_each_member's_sign": {"agree": 0, "disagree": 2}, "on_each_pair's_order": {"agree": 0, "disagree": 0, "too_close_to_tell": 1}, "mean_difference": 0.325, "mean_absolute_difference_as_percent_of_the_mean_size": 171.1, "mean_absolute_difference_in_changes_between_members_as_percent_of_their_mean_size": null}}}, {"quantity": "the reaction energy, in eV", "methods_and_checks": [{"for": ["to *Ge (a back bond)"], "about": "Plane-wave PAW DFT on slabs in VASP 6.6.1, with no zero-point terms. A learned potential proposed the structures, r²SCAN+rVV10 converged them, and any other method is a single point on those. Where 17 saddles from the same search were set against experiments, mostly for small molecules on silicon and metals, r²SCAN+rVV10's energy from the gas was off by 0.38 eV on average (70% of their mean size), and too low in 16. Against seven measured activation energies of eliminations from silanes, halodisilanes and germanes in the gas, r²SCAN+rVV10 with zero-point terms was off by 0.18 eV on average (8%), and missed our mark on the changes between like reactions (0.28 eV off, or about 100% of their mean size). On those molecules ωB97M-V (7%) and CCSD(T) (5%) met our marks. The highest step of one atom's removal didn't predict the measured activation energies of eight whole etches of Si and SiO₂, and missed our mark. Three of those, all by halogens or their atoms, had a stage for which no path to a stable product was found, and the other five were off by 0.8 eV on average (about 80%). These checks, and any counts of repeated searches, are from calculations in our DFT code, another code. The quickest 26 of 28 steps that were searched afresh in both codes had the same sort of outcome, though in one a search found only a part of the path. Their r²SCAN+rVV10 barriers and other energies differed by a mean 0.018 eV (under 2%), and by at most 0.05 eV but for two reaction energies (0.13 and 0.28 eV), whose searches probably found different products. The other 2 weren't compared. RPBE has no dispersion term, so can put a state that dispersion binds, as it does a large adsorbed molecule, far too high. The methods' agreement is therefore also counted without it. A value “on a cluster” is a hybrid's on the slab, corrected to the named method on a cluster that is cut from it, and so isn't independent of that hybrid's."}, {"for": ["to *Si (a back bond)"], "about": "Plane-wave PAW DFT on slabs in VASP 6.6.1, with no zero-point terms. A learned potential proposed the structures, r²SCAN+rVV10 converged them, and any other method is a single point on those. Where 17 saddles from the same search were set against experiments, mostly for small molecules on silicon and metals, r²SCAN+rVV10's energy from the gas was off by 0.38 eV on average (70% of their mean size), and too low in 16. Against seven measured activation energies of eliminations from silanes, halodisilanes and germanes in the gas, r²SCAN+rVV10 with zero-point terms was off by 0.18 eV on average (8%), and missed our mark on the changes between like reactions (0.28 eV off, or about 100% of their mean size). On those molecules ωB97M-V (7%) and CCSD(T) (5%) met our marks. The highest step of one atom's removal didn't predict the measured activation energies of eight whole etches of Si and SiO₂, and missed our mark. Three of those, all by halogens or their atoms, had a stage for which no path to a stable product was found, and the other five were off by 0.8 eV on average (about 80%). These checks, and any counts of repeated searches, are from calculations in our DFT code, another code. The quickest 26 of 28 steps that were searched afresh in both codes had the same sort of outcome, though in one a search found only a part of the path. Their r²SCAN+rVV10 barriers and other energies differed by a mean 0.018 eV (under 2%), and by at most 0.05 eV but for two reaction energies (0.13 and 0.28 eV), whose searches probably found different products. The other 2 weren't compared. RPBE has no dispersion term, so can put a state that dispersion binds, as it does a large adsorbed molecule, far too high. The methods' agreement is therefore also counted without it."}], "members": [{"member": "to *Ge (a back bond)", "note": "Its own record lists a doubt.", "r²SCAN+rVV10": -0.08, "HSE06-D3(BJ)": -0.07, "rev-vdW-DF2": -0.04, "RPBE": 0.38, "ωB97M-V on a cluster": -0.12}, {"member": "to *Si (a back bond)", "note": "Its own record lists a doubt. It's to the lowest product found. The first search's product gives -0.34 eV in r²SCAN+rVV10. ", "r²SCAN+rVV10": -0.41, "HSE06-D3(BJ)": -0.36, "rev-vdW-DF2": -0.4, "RPBE": 0.03}], "agreement": {"margin": 0.03, "all methods but RPBE and ωB97M-V on a cluster": {"on_each_member's_sign": {"agree": 2, "disagree": 0}, "on_each_pair's_order": {"agree": 1, "disagree": 0}}, "all methods": {"on_each_member's_sign": {"agree": 0, "disagree": 1, "too_close_to_tell": 1}, "on_each_pair's_order": {"agree": 1, "disagree": 0}}, "HSE06-D3(BJ) against r²SCAN+rVV10": {"on_each_member's_sign": {"agree": 2, "disagree": 0}, "on_each_pair's_order": {"agree": 1, "disagree": 0}, "mean_difference": 0.03, "mean_absolute_difference_as_percent_of_the_mean_size": 12.2, "mean_absolute_difference_in_changes_between_members_as_percent_of_their_mean_size": 12.1}, "rev-vdW-DF2 against r²SCAN+rVV10": {"on_each_member's_sign": {"agree": 2, "disagree": 0}, "on_each_pair's_order": {"agree": 1, "disagree": 0}, "mean_difference": 0.025, "mean_absolute_difference_as_percent_of_the_mean_size": 10.2, "mean_absolute_difference_in_changes_between_members_as_percent_of_their_mean_size": 9.1}, "RPBE against r²SCAN+rVV10": {"on_each_member's_sign": {"agree": 0, "disagree": 1, "too_close_to_tell": 1}, "on_each_pair's_order": {"agree": 1, "disagree": 0}, "mean_difference": 0.45, "mean_absolute_difference_as_percent_of_the_mean_size": 183.7, "mean_absolute_difference_in_changes_between_members_as_percent_of_their_mean_size": 6.1}}}]}